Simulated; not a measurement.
{"formula": "Y2Pd2Sn", "space_group": "P4/mbm", "property": "Bader charges", "method": {"name": "r²SCAN, with Bader's analysis of the density", "program": "our DFT code", "known_error": "In our tests on over 100 crystals, our DFT code's and VASP's mean charges of an element differed by 0.01 e in the median, and by about 0.3 e at most, in perchlorates, where our DFT code's match a calculation with all the electrons."}, "notes": ["A Bader charge is not an oxidation state: in a salt it's usually smaller, and in an alloy it also counts how the atoms share the space.", "Our own script averages the atoms' charges, and gives any maximum of the density on a bond between two like atoms of a non-metal or metalloid to those atoms.", "Electrons between the atoms, as in an electride, count as an atom's unless the density has a maximum there.", "The values leave out spin–orbit coupling."], "caution": "The crystal's structure or ground state is in some doubt; see the notes after the results.", "values": {"mean_charges_e": {"Y": 1.7, "Pd": -1.35, "Sn": -0.71}, "mean_basin_volumes_Å3": {"Y": 15.4, "Pd": 24.6, "Sn": 29.7}}, "structure": {"cell": {"a": 7.673, "c": 3.722}, "sites": [["Y", "4g", 0.1748, 0.6748, 0], ["Pd", "4h", 0.3731, 0.8731, 0.5], ["Sn", "2b", 0, 0, 0.5]], "relaxed_in": "r²SCAN", "starting_structure": "a calculated one from the Alexandria database"}, "ground_state": {"method": "r²SCAN", "program": "our DFT code", "energy_above_hull_meV_per_atom": 0, "magnetic_order": "none"}, "notes_on_the_results": {"notes": ["The remaining notes are on the crystal's structure and ground state.", "Learned potentials relaxed some other structures of this formula and put them higher, and DFT didn't calculate them, so one may still be lower."]}, "run_times": {"this_property": ["Our DFT code, r²SCAN single point with Bader charges (10 atoms, 400 k-points): 18 s on 4 vCPUs (AMD EPYC)."]}}